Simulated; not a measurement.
{"formula": "KSrVF6", "space_group": "P-31c", "property": "refractive index and optical absorption", "method": {"name": "r²SCAN+U by independent particles, moved to HSE06's gap, without excitons, local fields, phonons or spin–orbit coupling", "program": "dft", "known_error": "We have no test on magnets, and in our tests on 54 other crystals with direct gaps over 1.2 eV, it missed the refractive index measured below the gap by 3% on average."}, "notes": ["In a magnet one shift for all transitions is crude, and those within an ion's own shell, which colour many such crystals, are missing.", "The onsets share the error of HSE06's gap. In our tests on 44 magnetic insulators of 3d metals, HSE06 missed the measured gap, mostly an edge of absorption, by 0.7 eV on average, and was usually too wide.", "The remaining notes are on the crystal's structure and ground state.", "In our tests on five chlorides and bromides, the gap in r²SCAN with a U was up to 1.5 eV too narrow. We have tested no fluoride, whose gap may be several eV too narrow.", "r²SCAN+U can choose the wrong magnetic order, or give one to a crystal that really has none."], "caution": "The crystal's structure or ground state is in some doubt; see the notes after the results.", "structure": {"cell": {"a": 5.999, "c": 9.949}, "sites": [["K", "2b", 0, 0, 0], ["Sr", "2c", "1/3", "2/3", 0.25], ["V", "2d", "2/3", "1/3", 0.25], ["F", "12i", 0.058, 0.3984, 0.6423]], "relaxed_in": "r²SCAN+U (U = 1 eV on V)", "starting_structure": "a calculated one from the Alexandria database"}, "values": {"refractive_index_at_long_wavelengths": 1.42, "electronic_permittivity": 2.01, "refractive_index_at_589_nm": 1.43, "refractive_index_at_589_nm_by_polarisation": {"across c": 1.44, "along c": 1.4}, "birefringence_at_long_wavelengths": 0.03, "birefringence_at_589_nm": 0.031, "abbe_number": 82, "onset_of_direct_absorption_at_1_per_μm_eV": 7.31, "onset_above_band_gap_eV": 3.54, "onset_of_direct_absorption_at_10_per_μm_eV": 7.64, "direct_absorption_at_589_nm_per_μm": 0, "efficiency_of_an_ideal_solar_cell_0.5_μm_thick_by_direct_absorption_percent": 0.0}, "ground_state": {"method": "r²SCAN+U", "program": "dft", "energy_above_hull_meV_per_atom": 70, "magnetic_order": "ferromagnetic", "kind_of_order_is_decided_in_this_method": false}, "notes_on_the_results": {"notes": ["Every transition is moved up by 1.83 eV, which makes the least direct gap 3.76 eV, as in HSE06. That is also its band gap.", "The transition across r²SCAN+U's least direct gap, at Γ, is forbidden or nearly so: its Kane energy 2|p|²/m is under 0.01 eV. No transition at that point up to 3.0 eV higher has a mean Kane energy of 1 eV.", "Direct absorption that is under 1 per μm, but can still matter in a thick piece, begins at the least direct gap of 3.76 eV.", "Up to 11 eV, the mean ε₂, smoothed by 0.1 eV, has peaks of 0.62 at 7.8 eV, 0.55 at 9.0 eV and 2.1 at 10.2 eV.", "The remaining notes are on the crystal's structure and ground state.", "The magnetic order is undecided, since the lowest states are too close to rank with confidence."]}, "run_times": {"this_property": ["HSE06 single point (18 atoms, 24 k-points, spin-polarised): 39 s on 16 vCPUs (Intel Xeon).", "r²SCAN+U single point with independent-particle optics (18 atoms, 196 k-points, 159 bands, k·p interpolation between the k-points, spin-polarised): 94 s on 16 vCPUs (Intel Xeon).", "r²SCAN+U single point with independent-particle optics (18 atoms, 196 k-points, 1 k-point for the optics, 48 empty bands, spin-polarised): 44 s on 16 vCPUs (Intel Xeon).", "Together these used 47 vCPU-minutes."]}}